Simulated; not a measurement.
{"formula": "Hf2Rh3Sn", "space_group": "P-3m1", "property": "electric field gradients and quadrupole couplings", "method": {"name": "r²SCAN", "program": "dft", "known_error": "In our tests on 74 crystals, 83 quadrupole couplings of various elements lay typically 10% from the measured ones, and within 25% four times in five, though small ones can be far off."}, "notes": ["The gradients are for atoms at rest. Vzz is the tensor's principal value of largest size. A coupling is the size of eQVzz/h, for the isotope's tabulated quadrupole moment Q (Stone, IAEA, INDC(NDS)-0833, 2021). A site's number counts its element's sites in the structure's order.", "Spin–orbit coupling is left out, which can move the gradients at and beside Hf and Sn. In our tests it moved some heavy elements' by next to nothing, and Bi's in Bi₂Se₃ by over half."], "caution": "Some of these results are doubtful; see the notes after them.", "structure": {"cell": {"a": 4.561, "c": 5.704}, "sites": [["Hf", "2d", "1/3", "2/3", 0.1803], ["Rh", "1a", 0, 0, 0], ["Rh", "2d", "1/3", "2/3", 0.711], ["Sn", "1b", 0, 0, 0.5]], "relaxed_in": "r²SCAN", "starting_structure": "a guess, made by putting other elements into another crystal's structure, and relaxing or resizing it with learned potentials"}, "values": {"sites": {"Hf": {"Vzz_1e21_V_per_m2": 8.89, "asymmetry": 0.0, "Vzz_axis": "along c (towards a neighbouring Rh)", "isotope": "177Hf", "quadrupole_coupling_size_MHz": 725, "highest_NQR_line_MHz": 155}, "Rh1": {"Vzz_1e21_V_per_m2": -0.83, "asymmetry": 0.0}, "Rh2": {"Vzz_1e21_V_per_m2": 3.7, "asymmetry": 0.0}, "Sn": {"Vzz_1e21_V_per_m2": -2.84, "asymmetry": 0.0}}}, "ground_state": {"method": "r²SCAN", "program": "dft", "energy_above_hull_meV_per_atom": 36, "magnetic_order": "none"}, "notes_on_the_results": {"notes": ["At Rh1, Rh2 and Sn, a coarser mesh of k-points may change the gradient by up to a quarter, or by 0.04 × 10²¹ V/m² where it is small."]}, "run_times": {"this_property": ["r²SCAN single point with electric field gradients (6 atoms, 3,888 k-points): 17 s on 16 vCPUs (AMD EPYC).", "r²SCAN single point with electric field gradients (6 atoms, 2,112 k-points): 32 s on 4 vCPUs (AMD EPYC).", "Together these used 6.7 vCPU-minutes."]}}